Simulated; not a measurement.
{"guest": "H", "face": "Nb(110)", "about": "H on the face and between the atoms under it. That bears on whether it gathers at the face of a growing film of Nb, or is buried in it.", "coverage": "1 H atom in the cell, or 1.6 on each nm²", "method": "Plane-wave PAW DFT in VASP 6.6.1, with its usual datasets at 450 eV. rev-vdW-DF2 made the structures, from the proposals of the learned potential PET-MAD. RPBE, BEEF-vdW and r²SCAN+rVV10 are single points on those, with all lengths scaled to each one's own lattice. The face is an ideal one, in a small cell with no other defect, and energies are electronic unless they say otherwise. The slab is Nb48, 11.6 Å thick with its lowest 16 atoms held, in a cell of 0.61 nm² by 25.1 Å. Its k-mesh is 3×3 for structures and 4×4 shifted for energies, which are extrapolated from a Gaussian smearing of 0.2 eV, and have a dipole correction. The slab's runs have no spin, and each state was tested for a magnet from one start in rev-vdW-DF2. Against rev-vdW-DF2's, lengths are +1.2% in RPBE, +0.8% in BEEF-vdW, +0.1% in r²SCAN+rVV10. A depth is measured from the surface that a ball of radius 4 Å traces as it rolls over the film's nuclei. An atom is on the face where that is negative, shallow down to 2.15 Å, and deep from there to 4.3 Å.", "search": "PET-MAD relaxed 108 starts of the atom, on the face and under it, and found 9 minima that leave the other atoms on their sites. DFT relaxed the lowest few of each zone. A zone's state is the lowest that ended there. Any structure in which whole planes of the film had slid was set aside, even if lower, since these values are for the unfaulted film. PET-MAD then tried 16 bands between near minima, and 48 pushes of the atom. A top is the highest saddle that DFT converged on the lowest route that was found between two states, and was followed down on both sides. A route may begin at any site on the face whose depth is less than −0.8 Å, since moves along the face are taken to be easier. A lower state or route may exist, and a hop this near the face needn't have the bulk's barrier.", "known_errors": ["Our check against measurements, mostly quoted ones, had only lone atoms in pure metals, with no halogen and only two on a lattice site. It added the interstitials' zero-point energies. For the deepest H's energy against the enthalpy of solution in the bulk, in 14 cases (H), rev-vdW-DF2 was off by a mean 0.11 eV (24% of their mean size), and by 21% in the changes between them, which met our mark. The first figure is 42% in RPBE, 52% in BEEF-vdW and 23% in r²SCAN+rVV10. For the face's state against the deepest, beside the enthalpy of segregation, in 15 cases (C, S, Si and H), rev-vdW-DF2 was off by a mean 0.29 eV (23% of their mean size), and by 56% in the changes between them, which missed our mark. The first figure is 25% in RPBE, 25% in BEEF-vdW and 30% in r²SCAN+rVV10. Those on a lattice site were off by 0.70 eV (50%) and 0.75 eV (79%), against measurements that we had marked beforehand as weak.", "For the barriers against measured ones, most of which are of diffusion in the bulk and were set beside the inner hop's, in 15 cases (C, H, N and O), rev-vdW-DF2 was off by a mean 0.24 eV (18% of their mean size), and by 34% in the changes between them, which missed our mark. The first figure is 17% in RPBE, 19% in BEEF-vdW and 19% in r²SCAN+rVV10.", "In random samples, the differences between a case's states and tops moved by a mean 0.01 eV (1% of their mean size) and at most 0.10 eV, in 174 cases, with two more k-points each way in rev-vdW-DF2. Lone atoms' formation energies then moved by a mean 0.01 eV (1% of their mean size) and at most 0.14 eV, in 171 cases. The Bader charges' grid wasn't tested.", "Our DFT code, a second code with its own datasets, differed on the energies between states and tops by a mean 0.02 eV (1% of their mean size) and at most 0.14 eV, in 122 cases, and in r²SCAN+rVV10 by a mean 0.02 eV (1% of their mean size) and at most 0.15 eV, in 122 cases. It didn't repeat the formation energies.", "On lattice sites, a larger slab moved those differences in rev-vdW-DF2 by a mean 0.11 eV (13% of their mean size) and at most 0.53 eV, in 18 cases, and the formation energies by a mean 0.09 eV (5% of their mean size) and at most 0.59 eV, in 20 cases.", "Between the atoms, a larger slab moved those differences in rev-vdW-DF2 by a mean 0.08 eV (4% of their mean size) and at most 0.37 eV, in 9 cases, and the formation energies by a mean 0.05 eV (4% of their mean size) and at most 0.20 eV, in 9 cases.", "With three times the starts, on the same potential, 1 of 119 states and 1 of 15 tops were new or over 0.05 eV lower."], "states": {"on the face": {"formation_energy_eV": {"from": "½ H2, in the gas", "rev-vdW-DF2": -0.91, "RPBE": -0.8, "BEEF-vdW": -0.79, "r²SCAN+rVV10": -1.05, "range": "0.26 eV, 29% of their mean size", "signs": "agree"}, "in_rev-vdW-DF2": {"depth_Å": -1.45, "height_over_the_clean_face's_outermost_atoms_Å": 1.08, "nearest_neighbours_Å": {"Nb": [2.03, 2.05, 2.05]}, "bader_charge_e": -0.57, "largest_move_of_a_film_atom_Å": 0.05, "strain_energy_of_the_film_without_its_guests_on_the_structures_mesh_eV": 0.03, "wavenumbers_cm-1": "860 965 977", "it_and_its_neighbours_Å": "H 0.00 0.00 1.08; Nb -0.99 -1.40 -0.01; Nb 1.72 -0.41 0.04; Nb -0.96 1.49 0.04"}}, "shallow": {"formation_energy_eV": {"from": "½ H2, in the gas", "rev-vdW-DF2": -0.22, "RPBE": -0.1, "BEEF-vdW": -0.06, "r²SCAN+rVV10": -0.35, "range": "0.29 eV, 159% of their mean size", "signs": "agree"}, "energy_over_that_on_the_face_eV": {"rev-vdW-DF2": 0.69, "RPBE": 0.7, "BEEF-vdW": 0.73, "r²SCAN+rVV10": 0.7, "range": "0.04 eV, 6% of their mean size", "signs": "agree"}, "in_rev-vdW-DF2": {"depth_Å": 1.5, "height_over_the_clean_face's_outermost_atoms_Å": -1.65, "nearest_neighbours_Å": {"Nb": [1.85, 1.89, 1.89, 1.95]}, "bader_charge_e": -0.61, "largest_move_of_a_film_atom_Å": 0.13, "strain_energy_of_the_film_without_its_guests_on_the_structures_mesh_eV": 0.14, "wavenumbers_cm-1": "1025 1367 1543", "it_and_its_neighbours_Å": "H 0.00 0.00 -1.65; Nb 0.30 0.43 0.13; Nb 1.71 -0.55 -2.24; Nb -1.09 1.43 -2.24; Nb -1.07 -1.52 -2.24"}}, "deep": {"formation_energy_eV": {"from": "½ H2, in the gas", "rev-vdW-DF2": -0.42, "RPBE": -0.29, "BEEF-vdW": -0.25, "r²SCAN+rVV10": -0.54, "range": "0.29 eV, 77% of their mean size", "signs": "agree"}, "energy_over_that_on_the_face_eV": {"rev-vdW-DF2": 0.49, "RPBE": 0.51, "BEEF-vdW": 0.54, "r²SCAN+rVV10": 0.5, "range": "0.05 eV, 10% of their mean size", "signs": "agree"}, "in_rev-vdW-DF2": {"depth_Å": 3.63, "height_over_the_clean_face's_outermost_atoms_Å": -3.97, "nearest_neighbours_Å": {"Nb": [1.91, 1.91, 1.91, 1.92]}, "bader_charge_e": -0.62, "largest_move_of_a_film_atom_Å": 0.09, "strain_energy_of_the_film_without_its_guests_on_the_structures_mesh_eV": 0.11, "wavenumbers_cm-1": "999 1410 1418", "it_and_its_neighbours_Å": "H 0.00 0.00 -3.97; Nb 1.05 1.48 -4.57; Nb 1.04 -1.48 -4.58; Nb -1.75 0.49 -4.58; Nb -0.35 -0.48 -2.15"}}}, "barriers": {"rates": "By transition-state theory for one atom, at kT/h over the highest in free energy of the top and the two states, with no tunnelling or count of equivalent paths. Only that atom vibrates, harmonically and as in rev-vdW-DF2, with modes under 50 cm⁻¹ raised to that. At a top it has the two modes across its own motion.", "°C": [200, 300, 400], "from the face to the shallow state": {"route": "PET-MAD's route has 3 saddles, of which DFT tried the highest 3.", "inward": {"barrier_eV": {"rev-vdW-DF2": 0.89, "RPBE": 0.9, "BEEF-vdW": 0.94, "r²SCAN+rVV10": 0.91, "range": "0.05 eV, 5% of their mean size"}, "rev-vdW-DF2_zero_point_change_to_the_top_eV": 0.02, "rev-vdW-DF2_prefactor_at_300_°C_per_s": "9.3e+12", "log10_rate_constant_per_s": {"rev-vdW-DF2": [3.2, 5.0, 6.2], "RPBE": [3.2, 4.9, 6.1], "BEEF-vdW": [2.7, 4.5, 5.8], "r²SCAN+rVV10": [3.0, 4.8, 6.1], "range": [0.5, 0.5, 0.4]}}, "outward": {"barrier_eV": {"rev-vdW-DF2": 0.21, "RPBE": 0.2, "BEEF-vdW": 0.21, "r²SCAN+rVV10": 0.22, "range": "0.02 eV, 10% of their mean size"}, "rev-vdW-DF2_zero_point_change_to_the_top_eV": -0.06, "rev-vdW-DF2_prefactor_at_300_°C_per_s": "1.1e+13", "log10_rate_constant_per_s": {"rev-vdW-DF2": [11.3, 11.7, 11.9], "RPBE": [11.4, 11.7, 12.0], "BEEF-vdW": [11.3, 11.7, 11.9], "r²SCAN+rVV10": [11.3, 11.6, 11.9], "range": [0.1, 0.1, 0.1]}}, "top_in_rev-vdW-DF2": {"depth_Å": 0.99, "height_over_the_clean_face's_outermost_atoms_Å": -1.23, "nearest_neighbours_Å": {"Nb": [1.84, 1.89, 1.91, 2.27]}, "bader_charge_e": -0.58, "largest_move_of_a_film_atom_Å": 0.29, "strain_energy_of_the_film_without_its_guests_on_the_structures_mesh_eV": 0.22, "wavenumbers_cm-1": "1230 1815", "it_and_its_neighbours_Å": "H 0.00 0.00 -1.23; Nb -0.27 -1.12 0.20; Nb 1.18 1.02 -2.29; Nb -1.61 -0.01 -2.25; Nb -0.20 1.91 -0.01"}, "minima_on_its_two_sides_in_rev-vdW-DF2": {"outer": {"is": "shallow", "depth_Å": 0.76, "eV_against_the_top_on_the_structures_mesh": -0.12}, "inner": {"is": "shallow", "depth_Å": 1.48, "eV_against_the_top_on_the_structures_mesh": -0.2}}}, "from the shallow state to the deep state": {"route": "PET-MAD's route has 3 saddles, of which DFT tried the highest 3.", "inward": {"barrier_eV": {"rev-vdW-DF2": 0.14, "RPBE": 0.14, "BEEF-vdW": 0.14, "r²SCAN+rVV10": 0.15, "range": "0.01 eV, 7% of their mean size"}, "rev-vdW-DF2_zero_point_change_to_the_top_eV": -0.05, "rev-vdW-DF2_prefactor_at_300_°C_per_s": "1.1e+13", "log10_rate_constant_per_s": {"rev-vdW-DF2": [12.0, 12.2, 12.4], "RPBE": [12.0, 12.3, 12.4], "BEEF-vdW": [12.0, 12.2, 12.4], "r²SCAN+rVV10": [11.9, 12.1, 12.3], "range": [0.1, 0.2, 0.1]}}, "outward": {"barrier_eV": {"rev-vdW-DF2": 0.34, "RPBE": 0.33, "BEEF-vdW": 0.33, "r²SCAN+rVV10": 0.34, "range": "0.01 eV, 3% of their mean size"}, "rev-vdW-DF2_zero_point_change_to_the_top_eV": -0.04, "rev-vdW-DF2_prefactor_at_300_°C_per_s": "1.1e+13", "log10_rate_constant_per_s": {"rev-vdW-DF2": [9.8, 10.4, 10.9], "RPBE": [9.9, 10.5, 10.9], "BEEF-vdW": [9.9, 10.5, 10.9], "r²SCAN+rVV10": [9.7, 10.4, 10.8], "range": [0.2, 0.1, 0.1]}}, "top_in_rev-vdW-DF2": {"depth_Å": 1.98, "height_over_the_clean_face's_outermost_atoms_Å": -2.22, "nearest_neighbours_Å": {"Nb": [1.84, 1.84, 1.91, 2.25]}, "bader_charge_e": -0.6, "largest_move_of_a_film_atom_Å": 0.13, "strain_energy_of_the_film_without_its_guests_on_the_structures_mesh_eV": 0.18, "wavenumbers_cm-1": "1241 1941", "it_and_its_neighbours_Å": "H 0.00 0.00 -2.22; Nb -1.14 1.44 -2.23; Nb 1.74 -0.60 -2.23; Nb -1.10 -1.56 -2.24; Nb 0.26 0.37 -0.02"}, "minima_on_its_two_sides_in_rev-vdW-DF2": {"outer": {"is": "shallow", "depth_Å": 1.5, "eV_against_the_top_on_the_structures_mesh": -0.15}, "inner": {"is": "deep", "depth_Å": 2.64, "eV_against_the_top_on_the_structures_mesh": -0.25}}}}, "run_times": ["rev-vdW-DF2 single points on a crystal at several volumes in VASP (1 atoms): 382 s on 16 vCPUs (AMD EPYC).", "RPBE single points on a crystal at several volumes in VASP (1 atoms): 25 s on 16 vCPUs (Intel Xeon).", "BEEF-vdW single points on a crystal at several volumes in VASP (1 atoms): 380 s on 16 vCPUs (AMD EPYC).", "r²SCAN+rVV10 single points on a crystal at several volumes in VASP (1 atoms): 96 s on 16 vCPUs (AMD EPYC).", "a search with the learned potential PET-MAD, 6 runs (48 to 49 atoms): 5 to 460 s each on 16 vCPUs (AMD EPYC).", "rev-vdW-DF2 relaxation of a slab in VASP, with the learned potential PET-MAD choosing the steps, 9 runs (48 to 49 atoms): 1,000 to 4,027 s each on 16 vCPUs (AMD EPYC, Intel Xeon).", "rev-vdW-DF2 single point on a slab in VASP, with Bader's charges by critic2, 8 runs (48 to 49 atoms): 604 to 1,218 s each on 16 vCPUs (AMD EPYC).", "RPBE, BEEF-vdW and r²SCAN+rVV10 single points on a slab in VASP, 6 runs (48 to 49 atoms): 2,327 to 5,094 s each on 16 vCPUs (AMD EPYC, Intel Xeon).", "rev-vdW-DF2 test for spin in VASP (48 atoms): 1,740 s on 16 vCPUs (AMD EPYC).", "rev-vdW-DF2 test for spin, force constants of a guest, and single point without it in VASP, 5 runs (49 atoms): 2,316 to 4,349 s each on 16 vCPUs (AMD EPYC).", "rev-vdW-DF2 search for a saddle in VASP, with the learned potential PET-MAD choosing the steps, 6 runs (49 atoms): 1,743 to 5,917 s each on 16 vCPUs (AMD EPYC).", "rev-vdW-DF2 band between two minima in VASP, with the learned potential PET-MAD choosing the steps, 2 runs (49 atoms): 2,974 to 6,126 s each on 32 vCPUs (AMD EPYC).", "rev-vdW-DF2 relaxations from a saddle's two sides in VASP, with the learned potential PET-MAD choosing the steps (49 atoms): 2,189 s on 16 vCPUs (Intel Xeon).", "rev-vdW-DF2 relaxation of a molecule, and its single points in four functionals, in VASP (2 atoms): 132 s on 16 vCPUs (AMD EPYC)."]}